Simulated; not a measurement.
{"formula": "CaSc4", "space_group": "I4/mmm", "property": "electric field gradients and quadrupole couplings", "method": {"name": "r²SCAN", "program": "dft", "known_error": "In our tests on 74 crystals, none a known magnet or with a U, 83 quadrupole couplings lay typically 10% from the measured ones, but small ones can be far off, and in four salts with nearly degenerate d orbitals Fe's Mössbauer splittings were mostly 1.6 to 3 times too large."}, "notes": ["The gradients are for atoms at rest. Vzz is the tensor's principal value of largest size. A coupling is the size of eQVzz/h, for the isotope's tabulated quadrupole moment Q (Stone, IAEA, INDC(NDS)-0833, 2021). A site's number counts its element's sites in the structure's order.", "The gradients are those of the magnetic state, whose order, uneven filling of the orbitals or slight distortion can give a site a gradient or an asymmetry that the structure's symmetry forbids. Where it makes a site's atoms differ, the largest is given. An NQR line leaves out the hyperfine field of that order, which would split it.", "The remaining notes are on the crystal's structure and ground state.", "r²SCAN can give a metal moments that are too large, or that the real one lacks, and can choose the wrong order."], "caution": "Some of these results are doubtful; see the notes after them.", "structure": {"cell": {"a": 3.46, "c": 23.353}, "sites": [["Sc", "4e", 0, 0, 0.2058], ["Sc", "4e", 0, 0, 0.3813], ["Ca", "2a", 0, 0, 0]], "relaxed_in": "r²SCAN", "starting_structure": "a guess, made by putting other elements into a known structure and scaling its cell"}, "values": {"sites": {"Sc1": {"Vzz_1e21_V_per_m2": 1.32, "asymmetry": 0.0, "Vzz_axis": "along c", "isotope": "45Sc", "quadrupole_coupling_size_MHz": 7.02, "highest_NQR_line_MHz": 1.5}, "Sc2": {"Vzz_1e21_V_per_m2": 0.51, "asymmetry": 0.0, "Vzz_axis": "along c", "isotope": "45Sc", "quadrupole_coupling_size_MHz": 2.74, "highest_NQR_line_MHz": 0.586}, "Ca": {"Vzz_1e21_V_per_m2": -1.67, "asymmetry": 0.0, "isotope": "43Ca", "quadrupole_coupling_size_MHz": 1.65, "highest_NQR_line_MHz": 0.354}}}, "ground_state": {"method": "r²SCAN", "program": "dft", "energy_above_hull_meV_per_atom": 113, "magnetic_order": "antiferromagnetic"}, "notes_on_the_results": {"notes": ["At Ca, a coarser mesh of k-points may change the gradient by up to a quarter, or by 0.04 × 10²¹ V/m² where it is small.", "The remaining notes are on the crystal's structure and ground state.", "The crystal's relaxation moved far from the starting structure."]}, "run_times": {"this_property": ["r²SCAN single point with electric field gradients, 2 runs (10 atoms, spin-polarised): 48 s (676 k-points) and 85 s (1,444 k-points) on 16 vCPUs (AMD EPYC)."]}}